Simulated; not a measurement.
{"material": "amorphous SiO₂/largely crystalline HfO₂ with an oxide layer of 75% Ta and 25% Zr", "family": "dipole layers between amorphous silica and largely crystalline hafnia", "design": {"dopant": "Zr", "codopant": "Ta", "share": 75}, "added_cations_1e14_per_cm2": {"Ta": 5.44, "Zr": 1.81}, "method": "Learned potentials made this structure. NEP89 quenched the two films, and PET-MAD relaxed them, and then, with every mass set to 25 u, melted the middle of the stack at 5000 K, held it at 3200 K for 4.5 ps, cooled it to 1400 K in 9 ps and then to 100 K, and relaxed it. r²SCAN at 500 eV (PAW, Γ point, dipole correction) then relaxed it for up to 12 steps, towards 0.12 eV/Å. Atoms tagged 0 stayed where the potentials put them, and those tagged 2 moved as one body. The undoped stacks' and crystalline oxides' values were calculated beforehand in the DFT code, with the same PAW files. A threshold shift is the vacuum step of a blank, which is the same stack with a layer of HfO₂, less this stack's.", "check_against_measurements": "This method missed its check: for six elements, differences between mean shifts were 0.32 V off, where 0.25 was allowed and predicting no change gives 0.44. That supports a large change's direction, and not its size. The other quantities are unchecked. No measured shift was compared for Zr.", "limits": "There is no silicon channel, gate metal or fixed charge, and the layer was put at the interface by hand. The potentials have no explicit long-range electrostatics. PET-MAD's energies favour large dipoles more than r²SCAN's do, so it probably exaggerates differences between layers. The slab's free faces can set its gap. The melt's height is fixed by an assumed volume for each oxide, which the added thickness mostly repeats.", "note": "This is one small glass. Its step scatters from glass to glass by 0.6 to 1.2 V, depending on the layer, so only the mean of many is a prediction. A state's shares are as the DFT code divides it among the atoms, and another division would give other shares.", "zero_of_the_shifts": "The blank only adds HfO₂ to HfO₂, which should shift nothing, yet its vacuum step lies 0.26 ± 0.05 V from that of the stack with no layer, for an unknown cause. So the zero of these shifts is unsure by about that much, and those from the blank were mostly more negative than the measured ones. This layer's mean shift is negative from the blank and positive from the stack with no layer, so the calculation doesn't show which way it moves a threshold.", "threshold_shift_of_all_cells_V": {"mean": -0.092, "standard_error": 0.071, "cells": 126, "mean_from_the_stack_with_no_layer": 0.18}, "r2SCAN": {"vacuum_step_hafnia_less_silica_eV": -1.339, "slab_gap_eV": 4.028, "highest_filled_state_shares": {"O": 0.94, "Si": 0.0, "Hf": 0.03, "Ta": 0.01, "Zr": 0.02}, "lowest_empty_state_shares": {"O": 0.33, "Si": 0.02, "Hf": 0.02, "Ta": 0.6, "Zr": 0.03}, "threshold_shift_V": 0.605, "largest_force_left_eV_per_angstrom": 0.081, "dopants": {"Ta": {"effective_coordination_number": 4.39, "oxygen_bond_angstrom": 1.892, "share_of_its_oxygens_on_Si": 0.44, "share_of_its_oxygens_on_Hf": 0.28}, "Zr": {"effective_coordination_number": 5.53, "oxygen_bond_angstrom": 2.076, "share_of_its_oxygens_on_Si": 0.27, "share_of_its_oxygens_on_Hf": 0.36}}, "Si_O_Si_bridges": 41, "oxygens_on_one_Si": 14, "O_O_bonds": 0}, "structure_from_the_learned_potentials": {"cell_angstrom": [10.5, 10.5, 30.0], "elements": "O O Si O O O O O O O Si O O O Si Si O O Si Si O O Si Si O O Si O Si Si O Si Si Si Si Si O Si Si O Si O Si O O O O O Si O O O O O O Si O O O O O O O Si O O Si O O O O O O Hf Hf Hf O O O Hf O O O O O Hf O O O Hf Hf Hf O O O Hf O O O O O Hf O O O O O O O Hf O O O O Hf O Hf O O Hf Hf O O O Hf O O O O O Hf O Hf Hf Hf Hf O Hf O O O Hf O Hf O O Ta O O O Zr O Zr O O O O O Ta Ta O O O Ta O Ta O O O Ta O", "tags": "101000101101001011110110100000111000111111111010111100001000001000010111221122212111221111121222212112122121221211111212211122222221111211122221111111111111111111111111111", "positions_angstrom": [[8.557, 8.979, 10.211], [10.096, 2.97, 6.298], [1.356, 9.585, 11.533], [10.276, 7.886, 8.422], [8.275, 9.634, 7.778], [0.673, 5.413, 7.54], [8.416, 5.255, 10.397], [6.567, 9.819, 5.633], [0.5, 5.864, 9.864], [10.125, 3.697, 11.389], [7.968, 6.648, 6.647], [4.153, 4.304, 13.173], [10.433, 0.871, 7.843], [6.603, 4.826, 8.639], [6.325, 7.651, 12.002], [10.237, 1.318, 6.288], [10.295, 3.579, 16.541], [3.817, 9.195, 14.088], [7.328, 1.255, 12.887], [4.258, 4.677, 11.608], [8.426, 7.992, 5.792], [9.573, 2.885, 14.006], [3.85, 4.739, 14.706], [3.906, 7.888, 8.197], [3.853, 6.228, 11.33], [9.047, 0.356, 5.664], [1.273, 0.52, 8.674], [5.052, 3.951, 6.818], [8.095, 9.594, 6.165], [8.754, 8.41, 8.73], [5.802, 4.497, 11.1], [3.726, 7.804, 11.129], [3.334, 2.284, 10.132], [2.573, 0.771, 6.134], [4.541, 2.48, 7.269], [5.128, 10.182, 6.299], [2.252, 8.223, 11.532], [10.255, 7.443, 16.006], [8.871, 9.329, 11.757], [7.808, 8.257, 12.488], [6.829, 5.338, 10.158], [4.983, 8.558, 11.919], [9.074, 3.523, 12.639], [3.214, 3.79, 10.76], [3.902, 1.351, 11.311], [2.347, 10.496, 7.57], [2.469, 4.021, 15.224], [4.578, 6.407, 8.049], [9.888, 4.627, 10.059], [7.721, 2.694, 12.212], [6.49, 6.899, 10.591], [8.512, 0.28, 12.308], [7.896, 7.128, 8.216], [5.435, 1.147, 6.98], [3.135, 2.264, 6.473], [9.962, 4.317, 7.261], [5.979, 0.457, 12.523], [4.354, 2.448, 8.875], [2.32, 7.533, 7.959], [6.473, 6.124, 6.29], [8.878, 5.3, 6.537], [1.109, 0.936, 5.453], [4.035, 8.428, 9.676], [0.96, 6.769, 8.434], [9.624, 3.639, 8.707], [4.681, 8.892, 7.184], [5.628, 5.337, 7.441], [1.915, 1.836, 9.43], [3.78, 10.468, 5.374], [10.409, 9.072, 12.086], [7.3, 1.474, 14.524], [1.081, 10.012, 9.954], [5.718, 5.692, 22.615], [6.973, 2.19, 24.196], [8.438, 3.86, 19.123], [5.764, 2.207, 20.518], [8.441, 5.694, 22.801], [5.719, 2.191, 22.614], [5.681, 0.441, 24.571], [3.599, 7.342, 18.766], [5.679, 7.447, 24.571], [1.858, 0.704, 20.256], [4.901, 5.439, 18.854], [7.385, 5.751, 18.777], [0.426, 3.943, 24.563], [9.557, 7.442, 23.089], [2.299, 8.836, 19.406], [10.158, 7.562, 20.671], [7.104, 2.207, 19.036], [3.607, 0.256, 18.994], [8.292, 0.561, 19.103], [6.975, 9.189, 24.196], [4.557, 0.366, 20.909], [3.193, 2.193, 22.81], [5.721, 9.188, 22.613], [9.556, 3.942, 23.088], [0.427, 0.442, 24.563], [4.843, 9.069, 18.944], [8.443, 9.192, 22.802], [4.581, 4.042, 21.023], [9.763, 3.89, 20.956], [4.305, 7.445, 23.101], [9.812, 0.465, 20.938], [8.122, 7.441, 24.619], [2.868, 3.943, 24.623], [7.275, 7.338, 20.77], [5.68, 3.945, 24.571], [1.813, 3.828, 20.794], [8.12, 3.942, 24.615], [1.718, 9.191, 24.196], [2.399, 6.169, 19.989], [0.426, 7.442, 24.563], [5.458, 7.004, 16.758], [7.715, 3.688, 17.108], [6.033, 5.704, 20.558], [4.533, 1.202, 14.574], [0.578, 2.253, 20.415], [0.469, 5.686, 22.607], [2.24, 0.521, 17.458], [1.719, 5.69, 24.195], [6.974, 5.692, 24.196], [4.659, 7.374, 20.854], [4.152, 2.311, 19.229], [7.106, 3.983, 20.678], [9.556, 0.443, 23.09], [3.191, 9.195, 22.81], [2.867, 0.443, 24.625], [3.191, 5.694, 22.809], [0.466, 2.19, 22.608], [8.122, 0.441, 24.618], [4.307, 0.443, 23.102], [4.91, 0.697, 17.384], [8.675, 7.306, 19.123], [0.74, 9.471, 20.479], [6.106, 9.078, 20.511], [4.307, 3.945, 23.099], [9.905, 5.499, 18.979], [3.232, 4.175, 19.336], [5.015, 4.274, 15.728], [0.468, 9.188, 22.608], [8.439, 2.192, 22.802], [1.72, 2.192, 24.195], [2.865, 7.443, 24.624], [0.628, 5.546, 20.549], [7.556, 5.794, 15.568], [2.129, 0.076, 12.53], [8.01, 6.491, 14.008], [0.801, 8.692, 15.954], [7.686, 0.79, 16.966], [3.685, 6.369, 14.737], [6.214, 5.171, 17.029], [9.275, 7.643, 17.256], [8.875, 2.392, 15.863], [8.669, 5.09, 13.034], [3.205, 8.313, 16.923], [5.929, 9.286, 15.554], [10.245, 9.874, 18.662], [1.697, 3.334, 18.296], [0.683, 10.21, 17.035], [4.09, 0.292, 13.031], [9.423, 7.581, 14.597], [10.217, 0.858, 16.037], [0.576, 6.079, 16.042], [1.414, 4.489, 16.717], [9.672, 2.173, 18.932], [6.013, 0.565, 15.963], [7.04, 0.425, 20.703], [6.198, 6.709, 13.32], [2.754, 5.571, 17.656], [4.326, 7.985, 15.536], [7.679, 9.106, 19.052]]}, "structure_after_r2SCAN": {"cell_angstrom": [10.5, 10.5, 30.0], "elements": "O O Si O O O O O O O Si O O O Si Si O O Si Si O O Si Si O O Si O Si Si O Si Si Si Si Si O Si Si O Si O Si O O O O O Si O O O O O O Si O O O O O O O Si O O Si O O O O O O Hf Hf Hf O O O Hf O O O O O Hf O O O Hf Hf Hf O O O Hf O O O O O Hf O O O O O O O Hf O O O O Hf O Hf O O Hf Hf O O O Hf O O O O O Hf O Hf Hf Hf Hf O Hf O O O Hf O Hf O O Ta O O O Zr O Zr O O O O O Ta Ta O O O Ta O Ta O O O Ta O", "tags": "101000101101001011110110100000111000111111111010111100001000001000010111221122212111221111121222212112122121221211111212211122222221111211122221111111111111111111111111111", "positions_angstrom": [[8.57, 8.998, 10.203], [10.096, 2.97, 6.298], [1.376, 9.632, 11.539], [10.276, 7.886, 8.422], [8.275, 9.634, 7.778], [0.673, 5.413, 7.54], [8.428, 5.211, 10.402], [6.567, 9.819, 5.633], [0.505, 5.878, 9.858], [10.21, 3.698, 11.349], [7.968, 6.648, 6.647], [4.092, 4.307, 13.093], [10.433, 0.871, 7.843], [6.603, 4.826, 8.639], [6.367, 7.623, 11.989], [10.237, 1.318, 6.288], [10.289, 3.761, 16.444], [3.858, 9.293, 13.98], [7.336, 1.317, 12.806], [4.23, 4.708, 11.541], [8.426, 7.992, 5.792], [9.667, 2.832, 13.908], [3.862, 4.803, 14.615], [3.906, 7.888, 8.197], [3.86, 6.266, 11.293], [9.047, 0.356, 5.664], [1.273, 0.52, 8.674], [5.052, 3.951, 6.818], [8.095, 9.594, 6.165], [8.754, 8.41, 8.73], [5.782, 4.491, 11.079], [3.764, 7.846, 11.128], [3.292, 2.347, 10.092], [2.573, 0.771, 6.134], [4.541, 2.48, 7.269], [5.128, 10.182, 6.299], [2.303, 8.292, 11.553], [10.412, 7.584, 15.809], [8.889, 9.344, 11.745], [7.841, 8.26, 12.466], [6.843, 5.312, 10.158], [5.051, 8.546, 11.894], [9.146, 3.516, 12.576], [3.171, 3.872, 10.658], [3.864, 1.464, 11.302], [2.347, 10.496, 7.57], [2.501, 4.084, 15.191], [4.578, 6.407, 8.049], [9.913, 4.629, 10.042], [7.784, 2.722, 12.105], [6.534, 6.877, 10.578], [8.492, 0.283, 12.297], [7.896, 7.128, 8.216], [5.435, 1.147, 6.98], [3.135, 2.264, 6.473], [9.962, 4.317, 7.261], [5.956, 0.56, 12.467], [4.354, 2.448, 8.875], [2.32, 7.533, 7.959], [6.473, 6.124, 6.29], [8.878, 5.3, 6.537], [1.109, 0.936, 5.453], [4.049, 8.455, 9.664], [0.96, 6.769, 8.434], [9.624, 3.639, 8.707], [4.681, 8.892, 7.184], [5.628, 5.337, 7.441], [1.89, 1.864, 9.398], [3.78, 10.468, 5.374], [10.428, 9.112, 12.075], [7.317, 1.6, 14.432], [1.101, 10.021, 9.951], [5.842, 5.845, 22.44], [7.097, 2.343, 24.022], [8.55, 3.994, 18.934], [5.88, 2.344, 20.351], [8.566, 5.848, 22.627], [5.843, 2.344, 22.44], [5.805, 0.595, 24.396], [3.699, 7.473, 18.673], [5.804, 7.6, 24.396], [1.967, 0.861, 20.101], [5.011, 5.602, 18.699], [7.515, 5.892, 18.59], [0.55, 4.096, 24.388], [9.682, 7.596, 22.915], [2.416, 8.991, 19.27], [10.267, 7.708, 20.489], [7.228, 2.327, 18.903], [3.706, 0.383, 18.855], [8.423, 0.684, 18.975], [7.099, 9.342, 24.022], [4.68, 0.513, 20.74], [3.318, 2.346, 22.636], [5.846, 9.341, 22.438], [9.68, 4.096, 22.914], [0.551, 0.595, 24.389], [4.951, 9.188, 18.794], [8.567, 9.345, 22.628], [4.715, 4.195, 20.851], [9.883, 4.042, 20.753], [4.43, 7.598, 22.926], [9.924, 0.626, 20.755], [8.247, 7.594, 24.445], [2.992, 4.096, 24.448], [7.412, 7.477, 20.591], [5.804, 4.098, 24.397], [1.94, 4.003, 20.697], [8.245, 4.096, 24.44], [1.842, 9.345, 24.021], [2.505, 6.331, 19.874], [0.55, 7.596, 24.389], [5.588, 7.101, 16.503], [7.721, 3.759, 16.96], [6.172, 5.85, 20.39], [4.54, 1.331, 14.547], [0.718, 2.439, 20.185], [0.593, 5.84, 22.432], [2.373, 0.613, 17.293], [1.844, 5.844, 24.02], [7.099, 5.846, 24.021], [4.784, 7.516, 20.695], [4.25, 2.46, 19.081], [7.238, 4.134, 20.5], [9.68, 0.597, 22.916], [3.315, 9.348, 22.636], [2.991, 0.596, 24.451], [3.316, 5.847, 22.634], [0.59, 2.344, 22.434], [8.246, 0.594, 24.443], [4.431, 0.597, 22.927], [5.039, 0.825, 17.306], [8.804, 7.447, 18.921], [0.849, 9.637, 20.319], [6.237, 9.212, 20.341], [4.432, 4.098, 22.924], [10.046, 5.647, 18.772], [3.336, 4.3, 19.225], [5.085, 4.374, 15.582], [0.592, 9.341, 22.434], [8.563, 2.345, 22.627], [1.844, 2.345, 24.02], [2.99, 7.596, 24.449], [0.731, 5.704, 20.384], [7.755, 5.907, 15.561], [2.111, 0.164, 12.518], [8.118, 6.514, 13.942], [0.938, 8.843, 15.686], [7.79, 0.877, 16.828], [3.695, 6.434, 14.607], [6.284, 5.267, 16.883], [9.459, 7.844, 17.074], [8.948, 2.462, 15.769], [8.738, 5.062, 13.015], [3.28, 8.364, 16.807], [5.974, 9.402, 15.418], [10.375, 10.0, 18.507], [1.704, 3.434, 18.276], [0.819, 10.294, 16.873], [4.076, 0.442, 13.008], [9.562, 7.618, 14.415], [10.349, 0.998, 15.962], [0.743, 6.228, 15.935], [1.444, 4.606, 16.657], [9.766, 2.306, 18.739], [6.091, 0.661, 15.854], [7.159, 0.55, 20.557], [6.268, 6.68, 13.306], [2.842, 5.621, 17.562], [4.371, 8.047, 15.393], [7.794, 9.239, 18.874]]}, "run_times": ["melt and quench of 2 cells with the learned potential PET-MAD, 64 runs (171 atoms): 2,105 to 7,622 s each on 4 vCPUs (AMD EPYC, Intel Xeon).", "r²SCAN relaxation, 127 runs (171 atoms): 131 to 678 s each on 16 vCPUs (AMD EPYC, Intel Xeon).", "HSE06 single point, 4 runs (171 atoms): 549 to 724 s each on 16 vCPUs (AMD EPYC)."]}